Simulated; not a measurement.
{"formula": "InTi5S8", "space_group": "C2/m", "property": "magnetic ground state among collinear orders", "method": {"name": "r²SCAN", "program": "dft", "known_error": "On metals with no moment on V to Ni or in an f shell in our tests, it told rightly whether a magnet has a net moment or is an antiferromagnet in 4 of 7, gave moments to 7 of 18 that have no magnetic order, and made weak magnets' moments several times too large. Its competing phases and elements may have used any of our builds. Put on one zero, their energies agreed within 0.13 meV per atom in nine of ten, but about one magnetic run in fifty ended in another state."}, "notes": ["The moments are spins alone, and a site's is that within a sphere whose radius is about 0.4 of its atom's shortest bond.", "A label such as Ti1 counts that element's sites, in the structure's order.", "Without a U, r²SCAN can turn an insulating sulfide or selenide with moments into a metal, as r²SCAN did GaV₄S₈ in our tests, though most such metals had no gap in HSE06 either.", "r²SCAN can give a metal moments that are too large, or that the real one lacks, and can choose the wrong order."], "caution": "Some of these results are doubtful; see the notes after them.", "structure": {"cell": {"a": 17.775, "b": 3.433, "c": 8.907, "beta": 104.56}, "sites": [["In", "2a", 0, 0, 0], ["Ti", "2d", 0, 0.5, 0.5], ["Ti", "4i", 0.1627, 0, 0.4909], ["Ti", "4i", 0.2071, 0, 0.8507], ["S", "4i", 0.076, 0, 0.6636], ["S", "4i", 0.2585, 0, 0.3322], ["S", "4i", 0.3382, 0, 0.0037], ["S", "4i", 0.4125, 0, 0.6729]], "relaxed_in": "r²SCAN", "starting_structure": "a calculated one from the Materials Project"}, "values": {"magnetic_order": "antiferromagnetic", "kind_of_order_is_decided_in_this_method": true, "net_moment_μB_per_formula_unit": 0.0, "site_moments_μB": {"Ti1": [0.05, -0.05], "Ti2": [0.2, -0.2], "Ti3": [0.56, -0.56]}, "list_of_orders": [{"order": "the ground state's order (spins opposed in all of the Ti2–Ti3 pairs at 3.09 Å, none of the Ti3–Ti3 pairs at 3.21 Å, none of the Ti2–Ti3 pairs at 4.59 Å, all at 4.62 Å and all of the Ti3–Ti3 pairs at 7.01 Å)", "energy_meV_per_magnetic_atom": -2.7}, {"order": "parallel spins (0.2 to 0.5 μB on only 3/5 of the Ti)", "energy_meV_per_magnetic_atom": 0}, {"order": "another order (0.5 μB on only 2/5 of the Ti)", "energy_meV_per_magnetic_atom": 5.9}]}, "ground_state": {"method": "r²SCAN", "program": "dft", "energy_above_hull_meV_per_atom": 21}, "notes_on_the_results": {"notes": ["By their coarse meshes of k-points, the list's energies can be several meV off.", "Spins are parallel out to 6.87 Å, and opposed in all of the Ti3–Ti3 pairs at 7.01 Å and in none at 8.37 Å. That leaves out the Ti atoms with smaller moments.", "This is the lowest state found from 12 collinear starts. The list's distances and energies, per magnetic atom, are from rougher runs with fewer k-points, on the structure relaxed from parallel spins. With the two compared states relaxed and with the full k-points, this state lies 4.6 meV per magnetic atom below parallel spins. The list leaves out further states, from +8.7 up. The atoms that count as magnetic here are 2/5 of the Ti."]}}